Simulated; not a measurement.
{"material": "Pm-3m MgAu(110) on Im-3m W(110)", "family": "joints between two conductors", "design": {"substrate": "W", "film": "MgAu", "fit": 1}, "method": "One abrupt interface between two stoichiometric slabs in vacuum, at 0 K, with the film strained to the substrate. Indices are on the axes of each space group's standard setting. Each crystal was relaxed beforehand in r²SCAN+rVV10 in VASP. The learned potential PET-MAD ranked its faces and endings, and with D3 chose the arrangement, and but for magnetic metals and some other magnets set the film's thinning and inner displacements and each slab's far face, which DFT holds as they are. r²SCAN+rVV10 in our DFT code (PAW, 480 eV, dipole correction) relaxed up to 6 Å on each side of the interface, and the same atoms of each slab alone, for up to three pairs of endings. The values are those of the pair with the highest work of separation less the cost of its two cuts, which is the potential's less what the bare slabs gain in DFT.", "check_against_measurements": {"summary": "The works were compared with published values for 30 pairs. The 6 pairs of solid elements, whose values rest on estimated surface energies, were 0.27 J/m² off (root mean square), but the 24 of a metal on a carbide, nitride or boride, mostly measured as liquid drops and then raised by 28% (the median by which the solid metals' calculated surface energies exceed their liquids' measured surface tensions), were 1.3 J/m² too high on average, and their differences hardly beat predicting none (1.15 against 1.26 J/m²). The work functions of 41 faces, nearly all of elements, were 0.31 eV off, and 0.11 eV too low on average. Works between other compounds, and the distance, are unchecked. About a fifth of the library was added after this comparison: most of its magnets, ordered alloys and semimetals, every crystal of over 24 atoms, and those with Pr, Nd or a noble gas.", "properties": {"work of separation": {"bar": "missed, with an error in a change of 1.18 J/m², against a bar of 0.45 and 1.44 for predicting no change", "least_change_taken_as_resolved": "1.45 J/m²"}, "contact potential": {"bar": "missed, with an error in a change of 0.41 eV, against a bar of 0.30 and 0.82 for predicting no change", "least_change_taken_as_resolved": "0.45 eV"}}}, "warnings": ["Nothing tests how far the two crystals would react in time, or whether this interface could be grown. Other faces, endings or oxygen contents can give very different values."], "substrate": {"formula": "W", "space_group": "Im-3m", "lattice_lengths_A": [3.159, 3.159, 3.159], "face": "(110)", "cells_in_the_ending": 1, "outer_planes_before_relaxing": "W, W at 2.2 Å", "bare_work_function_eV": 4.97}, "film": {"formula": "MgAu", "space_group": "Pm-3m", "lattice_lengths_A": [3.253, 3.253, 3.253], "face": "(110)", "cells_in_the_ending": 1, "outer_planes_before_relaxing": "MgAu, MgAu at 2.3 Å", "on_the_relaxed_bare_face": "each element's outermost atom lies at a depth of 0.0 Å for Mg and 0.2 Å for Au", "note": "The lattice lengths are the unstrained crystal's, and the bare levels the strained film's.", "bare_work_function_eV": 4.19}, "fit": "1 cell of MgAu(110) on 2 of W(110), with [001] along [001], in 14.1 Å² and 22 atoms; the film is strained by −2.9% and −2.9% in the plane and +2.4% along its normal", "values": {"work_of_separation_J_per_m2": 3.5, "shortest_distance_across_A": 2.79, "contact_potential_eV": -0.78}, "standard_errors": {}, "definitions": {"work_of_separation_J_per_m2": "The energy to part the interface into two relaxed slabs, with the film still strained.", "shortest_distance_across_A": "The shortest distance between an atom of the substrate and one of the film.", "contact_potential_eV": "The film's work function less the substrate's, on the bare faces that join."}, "search": ["the learned potential PET-MAD, with D3's dispersion, relaxed 32 placings, and has a work of separation of 3.98 J/m² for this one", "MgAu ends, before relaxing and in one cell of its face, in MgAu, MgAu at 2.3 Å"], "other_endings": [], "bonding": "shortest distance across 2.79 Å (Au–W, the film's atom first); contacts within 1.17 times their covalent radii and 0.7 Å of both atoms' shortest: Au–W 28.3 per nm² at 2.79–3.22 Å, Mg–W 28.3 per nm² at 2.92–3.32 Å", "structure": {"cell_A": [[1.824, 2.579, 0.0], [-3.648, 2.579, 0.0], [0.0, 0.0, 36.0]], "symbols": "W W W W W W W W W W W W Mg Au Mg Au Mg Au Mg Au Mg Au", "substrate_atoms": 12, "positions_from_the_learned_potential_A": [[0.91, 1.29, 6.52], [-3.65, 2.58, 8.67], [0.91, 1.29, 10.9], [-0.0, 0.0, 13.14], [0.91, 1.29, 15.38], [-0.01, 0.01, 17.58], [-1.82, 1.29, 6.52], [-0.91, 2.58, 8.67], [-1.82, 1.29, 10.9], [-0.91, 2.58, 13.14], [-1.83, 1.29, 15.36], [-0.92, 2.58, 17.56], [0.87, 1.32, 29.48], [-0.04, 3.9, 29.25], [-0.95, 2.61, 27.0], [1.78, 2.6, 27.03], [0.87, 1.31, 24.67], [-0.04, 3.89, 24.67], [-0.94, 2.59, 22.3], [1.8, 2.59, 22.35], [0.9, 1.3, 20.04], [-1.84, 1.3, 19.89]], "relaxed_positions_A": [[0.91, 1.29, 6.52], [-3.65, 2.58, 8.67], [0.91, 1.29, 10.9], [-0.0, 0.0, 13.14], [0.91, 1.29, 15.38], [-0.0, 0.0, 17.57], [-1.82, 1.29, 6.52], [-0.91, 2.58, 8.67], [-1.82, 1.29, 10.9], [-0.91, 2.58, 13.14], [-1.83, 1.29, 15.36], [-0.91, 2.58, 17.58], [0.89, 1.31, 29.49], [-0.02, 3.88, 29.27], [-0.93, 2.59, 27.02], [1.8, 2.59, 27.04], [0.89, 1.3, 24.68], [-0.02, 3.88, 24.68], [-0.93, 2.59, 22.28], [1.81, 2.59, 22.36], [0.9, 1.3, 20.03], [-1.84, 1.3, 19.87]], "largest_force_eV_per_A": 0.032}, "run_times": ["structure search with the learned potential PET-MAD and D3 (22 atoms): 57 s on 16 vCPUs (AMD EPYC).", "r²SCAN+rVV10 relaxation of a slab in our DFT code, 3 runs (10 to 22 atoms): 17 to 41 s each on 16 vCPUs (AMD EPYC, Intel Xeon).", "r²SCAN+rVV10 single point of a slab in our DFT code, 3 runs (10 to 22 atoms): 8 to 46 s each on 16 vCPUs (AMD EPYC, Intel Xeon)."]}